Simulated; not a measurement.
{"formula": "Ni13Cu3", "space_group": "Amm2", "property": "electric field gradients and quadrupole couplings", "method": {"name": "r²SCAN", "program": "our DFT code", "known_error": "In our tests on 74 crystals, none a known magnet or with a U, 83 quadrupole couplings lay typically 10% from the measured ones, but small ones can be far off, and in four salts with nearly degenerate d orbitals Fe's Mössbauer splittings were mostly 1.6 to 3 times too large."}, "notes": ["The gradients are for atoms at rest. Vzz is the tensor's principal value of largest size. A coupling is the size of eQVzz/h, for the isotope's tabulated quadrupole moment Q (Stone, IAEA, INDC(NDS)-0833, 2021). A site's number counts its element's sites in the structure's order.", "The gradients are those of the magnetic state, whose order, uneven filling of the orbitals or slight distortion can give a site a gradient or an asymmetry that the structure's symmetry forbids. Where it makes a site's atoms differ, the largest is given. An NQR line leaves out the hyperfine field of that order, which would split it.", "The remaining notes are on the crystal's structure and ground state.", "r²SCAN can give a metal moments that are too large, or that the real one lacks, and can choose the wrong order."], "caution": "Some of these results are doubtful; see the notes after them.", "structure": {"cell": {"a": 6.967, "b": 6.985, "c": 7.009}, "sites": [["Ni", "2a", 0, 0, 0], ["Ni", "2a", 0, 0, 0.4954], ["Ni", "2b", 0.5, 0, 0.0017], ["Ni", "4c", 0.2493, 0, 0.2482], ["Ni", "4d", 0, 0.2475, 0.2484], ["Ni", "4e", 0.5, 0.2461, 0.2498], ["Ni", "8f", 0.2481, 0.2481, 0.9985], ["Cu", "2b", 0.5, 0, 0.5005], ["Cu", "4c", 0.2497, 0, 0.7483]], "relaxed_in": "r²SCAN", "starting_structure": "a calculated one from the Alexandria database"}, "values": {"sites": {"Ni1": {"Vzz_1e21_V_per_m2": -1.84, "asymmetry": 0.52, "isotope": "61Ni", "quadrupole_coupling_size_MHz": 7.22, "highest_NQR_line_MHz": 3.77}, "Ni2": {"Vzz_1e21_V_per_m2": 0.84, "asymmetry": 0.35, "isotope": "61Ni", "quadrupole_coupling_size_MHz": 3.27, "highest_NQR_line_MHz": 1.67}, "Ni3": {"Vzz_1e21_V_per_m2": -0.17, "asymmetry": 0.1, "isotope": "61Ni", "quadrupole_coupling_size_MHz": 0.683, "highest_NQR_line_MHz": 0.342}, "Ni4": {"Vzz_1e21_V_per_m2": 1.45, "asymmetry": 0.41, "isotope": "61Ni", "quadrupole_coupling_size_MHz": 5.67, "highest_NQR_line_MHz": 2.92}, "Ni5": {"Vzz_1e21_V_per_m2": 1.05, "asymmetry": 0.03, "isotope": "61Ni", "quadrupole_coupling_size_MHz": 4.12, "highest_NQR_line_MHz": 2.06}, "Ni6": {"Vzz_1e21_V_per_m2": -1.66, "asymmetry": 0.09, "isotope": "61Ni", "quadrupole_coupling_size_MHz": 6.51, "highest_NQR_line_MHz": 3.26}, "Ni7": {"Vzz_1e21_V_per_m2": -1.62, "asymmetry": 0.14, "isotope": "61Ni", "quadrupole_coupling_size_MHz": 6.35, "highest_NQR_line_MHz": 3.18}, "Cu1": {"Vzz_1e21_V_per_m2": -0.44, "asymmetry": 0.65, "Vzz_axis": "along c", "isotope": "63Cu", "quadrupole_coupling_size_MHz": 2.32, "highest_NQR_line_MHz": 1.24}, "Cu2": {"Vzz_1e21_V_per_m2": -0.38, "asymmetry": 0.7, "Vzz_axis": "at 49° to its shortest bond (to Ni)", "isotope": "63Cu", "quadrupole_coupling_size_MHz": 2.05, "highest_NQR_line_MHz": 1.1}}}, "ground_state": {"method": "r²SCAN", "program": "our DFT code", "energy_above_hull_meV_per_atom": 39, "magnetic_order": "ferromagnetic"}, "notes_on_the_results": {"notes": ["By Löwdin's projections, Cu1's d orbitals hold 9.75 electrons, and dxy + dx²−y² − (dxz + dyz)/2 − dz² is −0.01, with z along the axis of Vzz; Cu2's d orbitals hold 9.74 electrons, and dxy + dx²−y² − (dxz + dyz)/2 − dz² is −0.01, with z along the axis of Vzz. These counts move charge from anions to cations, so they compare only between sites with like neighbours, and to about 0.03 electron. A positive imbalance makes Vzz more positive, but uneven p orbitals, which aren't counted, often outweigh it.", "The gradient at Ni1, Ni2, Ni3, Ni4, Ni5, Ni6 and Ni7 is less sure than the known error says. In our repeats of gradients over 0.3 × 10²¹ V/m² that passed our other checks, our DFT code's and VASP's sizes differed by over a quarter at 17 of 48 sites of Ni and 12 of 44 of Ir, against 4% of all others.", "At Ni1, Ni2, Ni3, Ni4, Ni5, Ni6 and Ni7, a coarser mesh of k-points may change the gradient by up to a quarter, or by 0.04 × 10²¹ V/m² where it is small."]}, "run_times": {"this_property": ["Our DFT code, r²SCAN single point with electric field gradients, 2 runs (16 atoms, spin-polarised): 4.2 min (1,134 k-points) and 4.3 min (500 k-points) on 16 vCPUs.", "Our DFT code, r²SCAN single point (16 atoms, 500 k-points, spin-polarised): 2.5 min on 16 vCPUs (AMD EPYC).", "Together these used 2.9 vCPU-hours."]}}